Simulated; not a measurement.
{"material": "amorphous Sn₀.₇Nb₀.₃O₂.₁₅ on InP", "family": "amorphous insulators on silicon, germanium and other cubic channels", "design": {"channel": "InP", "host": "Sn", "guest": "Nb", "share": 0.3, "nitrogen": 0}, "what": "one cell of amorphous Sn₀.₇Nb₀.₃O₂.₁₅", "formula": "Nb10Sn23O71", "method": "Quenched from the melt with the learned potential PET-MAD, which also gave the vibrations, and relaxed with its cell in r²SCAN (our DFT code). The gap with vibrations is from one snapshot, so its difference from the gap at rest is noisy. A gap is at Γ. It passes over one filled level for every 20 anions, and up to as many empty ones that are spread over fewer than ten atoms. The optical permittivity is from r²SCAN in VASP.", "check_against_measurements": {"summary": "This method failed its check, against internal photoemission from one group on 12 channels and photoemission from seven groups on silicon. Between channels, a change in the insulator's conduction edge over the channel's valence edge was 0.68 eV off (root mean square), where 0.5 was allowed and predicting no change gives 0.70. A change of insulator was 0.69 eV off for electrons, against 0.64, and 0.87 for holes, against 0.92. Without silica, both were about twice as far off as predicting no change. Against internal photoemission, the conduction edges of insulators other than silica lay 0.5 eV too low on silicon, on average, and 0.5 eV too high on germanium. Barriers for holes were 0.7 eV too high on average, and Al₂O₃'s and HfO₂'s on silicon 0.9 to 2.3 eV too high. Nine of the alloy channels weren't compared, SiGe among them. The channel's gap, which the barrier for electrons subtracts, is unchecked, as are the density, the permittivity and the bonds.", "properties": {}}, "caveats": ["By our own rule, a cell is partly crystallised if its cations' strongest Bragg peak is over half a perfect crystal's. Glassy ones have 0.15 to 0.4 of it, and some lie between.", "The hybrid's gaps of these glasses can miss those of real films by about 2 eV either way. Silica's is 9.9 eV against a measured 8.9 (Afanas'ev and Stesmans, 2000)."], "quench_ps": 13.8, "partly_crystallised": false, "density_g_cm3": 4.909, "optical_permittivity_zz": 3.621, "gap_ev": {"r2scan": 2.522, "hse06": 3.57, "dielectric_dependent_pbe0": 4.557, "dielectric_dependent_pbe0_with_vibrations": 4.332}, "cations": {"Nb": {"anions_around": 5.7, "median_bond_angstrom": 1.985}, "Sn": {"anions_around": 5.522, "median_bond_angstrom": 2.051}}, "largest_force_left_ev_angstrom": 0.039, "structure_from_learned_potential": {"lattice_angstrom": [[11.796, 0.0, 0.0], [0.0, 11.796, 0.0], [0.0, 0.0, 11.796]], "sites_fractional": [["O", 0.7012, 0.9277, 0.0129], ["Nb", 0.8837, 0.1425, 0.3417], ["Sn", 0.6984, 0.269, 0.5077], ["Sn", 0.677, 0.3712, 0.2644], ["O", 0.5847, 0.1109, 0.0041], ["O", 0.6174, 0.1476, 0.601], ["O", 0.1431, 0.0196, 0.569], ["Sn", 0.4668, 0.0702, 0.5586], ["Nb", 0.9743, 0.0836, 0.8361], ["Sn", 0.0356, 0.6711, 0.0576], ["O", 0.9954, 0.4064, 0.7237], ["O", 0.8494, 0.3245, 0.238], ["Sn", 0.9394, 0.2618, 0.0862], ["Sn", 0.994, 0.7528, 0.8032], ["O", 0.56, 0.2759, 0.1807], ["O", 0.8101, 0.0904, 0.8889], ["O", 0.9112, 0.5606, 0.112], ["O", 0.2135, 0.3752, 0.8885], ["Sn", 0.979, 0.2722, 0.6296], ["O", 0.4136, 0.6241, 0.6687], ["Sn", 0.3601, 0.3601, 0.7823], ["Nb", 0.5482, 0.1219, 0.2546], ["O", 0.974, 0.9324, 0.8284], ["O", 0.9667, 0.5688, 0.3882], ["O", 0.8981, 0.7878, 0.0427], ["O", 0.7451, 0.5191, 0.2789], ["O", 0.8926, 0.1091, 0.1707], ["O", 0.1735, 0.4722, 0.3323], ["O", 0.9568, 0.609, 0.903], ["Sn", 0.2048, 0.3421, 0.2149], ["O", 0.4973, 0.1279, 0.3997], ["O", 0.9365, 0.3884, 0.9682], ["Sn", 0.118, 0.634, 0.3603], ["O", 0.7811, 0.4822, 0.8367], ["O", 0.5057, 0.9159, 0.5022], ["O", 0.6073, 0.3873, 0.4276], ["O", 0.1856, 0.9929, 0.8327], ["Sn", 0.1348, 0.8532, 0.5512], ["O", 0.4941, 0.3919, 0.6731], ["O", 0.426, 0.064, 0.1772], ["O", 0.0419, 0.3678, 0.1778], ["O", 0.2612, 0.4318, 0.6516], ["Sn", 0.3129, 0.4951, 0.9959], ["O", 0.4428, 0.3684, 0.9426], ["O", 0.0096, 0.1512, 0.9742], ["O", 0.8794, 0.1448, 0.702], ["Nb", 0.5509, 0.9628, 0.9182], ["O", 0.3174, 0.7716, 0.8412], ["O", 0.1811, 0.5776, 0.5229], ["Nb", 0.4474, 0.7943, 0.5871], ["O", 0.2636, 0.2735, 0.36], ["O", 0.3176, 0.1656, 0.5546], ["Sn", 0.7556, 0.0759, 0.0654], ["O", 0.3553, 0.1944, 0.7816], ["O", 0.1934, 0.1901, 0.1378], ["O", 0.7478, 0.3144, 0.6631], ["O", 0.6353, 0.2863, 0.8408], ["O", 0.0851, 0.1667, 0.734], ["O", 0.5219, 0.7916, 0.7212], ["Sn", 0.5161, 0.5184, 0.5306], ["O", 0.0396, 0.153, 0.3533], ["O", 0.7631, 0.2414, 0.05], ["O", 0.8512, 0.0173, 0.4061], ["O", 0.6041, 0.0235, 0.7849], ["O", 0.6776, 0.4288, 0.057], ["Sn", 0.6491, 0.4381, 0.7399], ["Sn", 0.2581, 0.0465, 0.185], ["Sn", 0.1862, 0.1398, 0.4407], ["Sn", 0.2385, 0.406, 0.4787], ["O", 0.3371, 0.5378, 0.826], ["O", 0.4178, 0.6331, 0.9964], ["Nb", 0.466, 0.6699, 0.8468], ["O", 0.3876, 0.47, 0.4436], ["O", 0.7058, 0.2082, 0.3457], ["Nb", 0.8008, 0.5014, 0.9868], ["O", 0.1154, 0.6827, 0.1999], ["Nb", 0.2511, 0.6005, 0.6703], ["O", 0.1053, 0.7844, 0.9378], ["O", 0.5732, 0.7999, 0.9222], ["O", 0.3978, 0.9646, 0.9325], ["Nb", 0.2446, 0.8815, 0.9253], ["O", 0.2303, 0.9208, 0.0817], ["O", 0.5001, 0.6866, 0.4854], ["Sn", 0.2469, 0.094, 0.7046], ["O", 0.3709, 0.9786, 0.6659], ["O", 0.3267, 0.426, 0.1448], ["O", 0.6676, 0.0333, 0.2127], ["O", 0.2732, 0.7679, 0.6046], ["O", 0.1255, 0.6151, 0.7657], ["O", 0.8203, 0.7716, 0.8161], ["Sn", 0.7122, 0.1579, 0.7569], ["O", 0.1179, 0.2828, 0.5279], ["O", 0.5718, 0.5608, 0.8333], ["O", 0.2454, 0.0147, 0.3459], ["Sn", 0.9117, 0.483, 0.2618], ["Sn", 0.0659, 0.465, 0.8656], ["Nb", 0.7656, 0.7828, 0.9603], ["O", 0.0165, 0.7874, 0.6434], ["O", 0.1258, 0.7954, 0.4001], ["O", 0.7219, 0.6411, 0.0084], ["O", 0.8736, 0.2541, 0.4865], ["O", 0.1458, 0.5477, 0.0018], ["O", 0.6622, 0.5357, 0.6047], ["Sn", 0.5843, 0.2898, 0.0022]]}, "structure_after_r2scan": {"lattice_angstrom": [[11.51, 0.124, -0.028], [0.124, 11.761, 0.009], [-0.028, 0.009, 11.984]], "sites_fractional": [["O", 0.6977, 0.9294, 0.0139], ["Nb", 0.8842, 0.1364, 0.3379], ["Sn", 0.7011, 0.2648, 0.5112], ["Sn", 0.6743, 0.369, 0.2708], ["O", 0.5846, 0.1148, 0.0051], ["O", 0.6218, 0.1436, 0.6022], ["O", 0.1433, 0.0213, 0.5656], ["Sn", 0.4721, 0.065, 0.5556], ["Nb", 0.9847, 0.0791, 0.8374], ["Sn", 0.0338, 0.6721, 0.0577], ["O", 0.9943, 0.4053, 0.7241], ["O", 0.8475, 0.3233, 0.2403], ["Sn", 0.9479, 0.2597, 0.0867], ["Sn", 0.9904, 0.7528, 0.8037], ["O", 0.5603, 0.2752, 0.1825], ["O", 0.8148, 0.0914, 0.8922], ["O", 0.9068, 0.5623, 0.1109], ["O", 0.2135, 0.3746, 0.8863], ["Sn", 0.9768, 0.2704, 0.632], ["O", 0.4124, 0.6246, 0.6696], ["Sn", 0.3602, 0.3598, 0.7809], ["Nb", 0.5517, 0.121, 0.2551], ["O", 0.9678, 0.9277, 0.836], ["O", 0.9585, 0.5695, 0.3836], ["O", 0.8948, 0.7898, 0.0406], ["O", 0.7352, 0.5198, 0.2751], ["O", 0.9021, 0.1066, 0.1681], ["O", 0.1757, 0.476, 0.3323], ["O", 0.9529, 0.61, 0.9051], ["Sn", 0.2092, 0.346, 0.2177], ["O", 0.5, 0.1219, 0.3987], ["O", 0.9402, 0.3867, 0.9704], ["Sn", 0.1117, 0.636, 0.3597], ["O", 0.7863, 0.4806, 0.8379], ["O", 0.512, 0.9106, 0.503], ["O", 0.6118, 0.388, 0.4333], ["O", 0.1756, 0.9976, 0.8306], ["Sn", 0.1262, 0.8553, 0.5496], ["O", 0.4969, 0.3912, 0.6745], ["O", 0.4282, 0.0623, 0.1777], ["O", 0.0424, 0.3718, 0.1778], ["O", 0.2595, 0.4328, 0.6509], ["Sn", 0.3144, 0.4935, 0.9929], ["O", 0.4433, 0.3686, 0.9399], ["O", 0.0174, 0.1496, 0.9726], ["O", 0.8838, 0.1367, 0.7057], ["Nb", 0.5469, 0.9694, 0.9197], ["O", 0.3169, 0.7811, 0.8387], ["O", 0.1748, 0.5782, 0.5226], ["Nb", 0.4483, 0.7925, 0.5886], ["O", 0.2667, 0.2751, 0.3615], ["O", 0.3211, 0.1635, 0.5535], ["Sn", 0.7624, 0.0751, 0.0628], ["O", 0.3593, 0.1938, 0.7781], ["O", 0.1918, 0.1935, 0.1417], ["O", 0.7541, 0.3105, 0.6643], ["O", 0.6386, 0.2851, 0.8416], ["O", 0.0891, 0.1691, 0.7322], ["O", 0.5278, 0.7864, 0.7189], ["Sn", 0.5187, 0.5182, 0.5346], ["O", 0.0423, 0.1583, 0.3491], ["O", 0.7674, 0.2415, 0.0506], ["O", 0.8641, 0.0097, 0.4033], ["O", 0.6026, 0.0263, 0.7879], ["O", 0.6734, 0.431, 0.0538], ["Sn", 0.6545, 0.4362, 0.7413], ["Sn", 0.2565, 0.0459, 0.1853], ["Sn", 0.1881, 0.1414, 0.4396], ["Sn", 0.2355, 0.4074, 0.4798], ["O", 0.3329, 0.5403, 0.8231], ["O", 0.4143, 0.6342, 0.9913], ["Nb", 0.4638, 0.6704, 0.844], ["O", 0.3884, 0.4678, 0.4488], ["O", 0.7061, 0.2048, 0.3506], ["Nb", 0.7982, 0.503, 0.9866], ["O", 0.1104, 0.6834, 0.2013], ["Nb", 0.2467, 0.6012, 0.6688], ["O", 0.106, 0.7828, 0.9386], ["O", 0.5682, 0.8054, 0.9206], ["O", 0.3899, 0.9733, 0.9347], ["Nb", 0.2396, 0.886, 0.9261], ["O", 0.2237, 0.9233, 0.0816], ["O", 0.5008, 0.6843, 0.4873], ["Sn", 0.2502, 0.093, 0.7023], ["O", 0.376, 0.9759, 0.6654], ["O", 0.3305, 0.425, 0.141], ["O", 0.6788, 0.0373, 0.2114], ["O", 0.2691, 0.7689, 0.6033], ["O", 0.1181, 0.6177, 0.7638], ["O", 0.8133, 0.7708, 0.8144], ["Sn", 0.7151, 0.1549, 0.7595], ["O", 0.1162, 0.2851, 0.5275], ["O", 0.5725, 0.5589, 0.8328], ["O", 0.2465, 0.0148, 0.3441], ["Sn", 0.9072, 0.4835, 0.2576], ["Sn", 0.0618, 0.465, 0.8658], ["Nb", 0.7597, 0.7837, 0.9574], ["O", 0.01, 0.7949, 0.6469], ["O", 0.1149, 0.7969, 0.4011], ["O", 0.7145, 0.6429, 0.005], ["O", 0.876, 0.2456, 0.4891], ["O", 0.145, 0.5468, 0.0021], ["O", 0.6683, 0.5337, 0.6083], ["Sn", 0.5883, 0.2905, 0.0023]]}, "run_times": ["r²SCAN and HSE06 on the channel's crystal in our DFT code (8 atoms): 28 s on 16 vCPUs (AMD EPYC).", "melt, quench and vibrations of the glass with PET-MAD, 6 runs (104 atoms): 2,108 to 2,240 s each on 4 vCPUs (AMD EPYC).", "r²SCAN relaxation of the glass in our DFT code, 6 runs (104 atoms): 143 to 1,644 s each on 16 vCPUs (AMD EPYC, Intel Xeon).", "levels of the glass in our DFT code, once with HSE06 and twice with dielectric-dependent PBE0, 6 runs (104 atoms): 312 to 938 s each on 16 vCPUs (AMD EPYC, Intel Xeon).", "melt and quench of the insulator on the channel with PET-MAD, 10 runs (248 atoms): 744 to 1,378 s each on 16 vCPUs (AMD EPYC, Intel Xeon).", "r²SCAN relaxation of the stack in our DFT code, 10 runs (248 atoms): 224 to 443 s each on 16 vCPUs (AMD EPYC, Intel Xeon)."]}